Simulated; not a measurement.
{"formula": "Pd5AuAl3", "space_group": "P6_3/mcm", "property": "electric field gradients and quadrupole couplings", "method": {"name": "r²SCAN", "program": "our DFT code", "known_error": "These runs use's own PAW data, which differ from the ground state's."}, "notes": ["The gradients are for atoms at rest. Vzz is the tensor's principal value of largest size. A coupling is the size of eQVzz/h, for the isotope's tabulated quadrupole moment Q (Stone, IAEA, INDC(NDS)-0833, 2021). A site's number counts its element's sites in the structure's order.", "Spin–orbit coupling is left out, which can move the gradients at and beside Au. In our tests it moved some heavy elements' by next to nothing, and Bi's in Bi₂Se₃ by over half."], "caution": "Some of these results are doubtful; see the notes after them.", "values": {"sites": {"Pd1": {"Vzz_1e21_V_per_m2": -6.55, "asymmetry": 0.0, "isotope": "105Pd", "quadrupole_coupling_size_MHz": 104, "highest_NQR_line_MHz": 31.3}, "Pd2": {"Vzz_1e21_V_per_m2": 4.12, "asymmetry": 0.25, "isotope": "105Pd", "quadrupole_coupling_size_MHz": 65.7, "highest_NQR_line_MHz": 19.5}, "Au": {"Vzz_1e21_V_per_m2": -14.8, "asymmetry": 0.0, "Vzz_axis": "along c (towards a neighbouring Au)", "isotope": "197Au", "quadrupole_coupling_size_MHz": 196, "highest_NQR_line_MHz": 98.0}, "Al": {"Vzz_1e21_V_per_m2": 2.51, "asymmetry": 0.29, "isotope": "27Al", "quadrupole_coupling_size_MHz": 8.88, "highest_NQR_line_MHz": 2.62}}}, "structure": {"cell": {"a": 7.477, "c": 5.496}, "sites": [["Pd", "4d", "1/3", "2/3", 0], ["Pd", "6g", 0.3238, 0, 0.25], ["Au", "2b", 0, 0, 0], ["Al", "6g", 0.6491, 0, 0.25]], "relaxed_in": "r²SCAN", "starting_structure": "a calculated one from the Alexandria database"}, "ground_state": {"method": "r²SCAN", "program": "our DFT code", "energy_above_hull_meV_per_atom": 63, "magnetic_order": "none"}, "notes_on_the_results": {"notes": ["By Löwdin's projections in our DFT code, Au's d orbitals hold 9.65 electrons, and dxy + dx²−y² − (dxz + dyz)/2 − dz² is +0.02, with z along the axis of Vzz. These counts move charge from anions to cations, so they compare only between sites with like neighbours, and to about 0.03 electron. A positive imbalance makes Vzz more positive, but uneven p orbitals, which aren't counted, often outweigh it.", "The gradient at Pd1 and Pd2 is what is left of large parts that cancel. In our repeats of gradients over 0.3 × 10²¹ V/m² that passed our other checks, our DFT code's and VASP's sizes differed by over a quarter at 3 of 36 sites of Pd.", "The gradient at Au is less sure than the known error says. Those of linear gold(I) were 11 to 38% too small, and those of square-planar gold(III) up to 1.9 mm/s off, most of all where the measured one is near zero.", "At Pd1, Pd2 and Al, a coarser mesh of k-points may change the gradient by up to a quarter, or by 0.04 × 10²¹ V/m² where it is small."]}, "run_times": {"this_property": ["Our DFT code, r²SCAN single point with electric field gradients (18 atoms, 972 k-points): 82 s on 4 vCPUs (Intel Xeon).", "Our DFT code, r²SCAN single point with electric field gradients on a coarser k-mesh as a check (18 atoms, 441 k-points): 52 s on 4 vCPUs (Intel Xeon).", "Our DFT code, r²SCAN single point (18 atoms, 441 k-points): 74 s on 4 vCPUs (Intel Xeon).", "Together these used 14 vCPU-minutes."]}}